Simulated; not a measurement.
{"defect": "interstitial Si", "place": "0.0 Å into the amorphous SiO₂ from interface 2, strained Si₀.₇₅Ge₀.₂₅(001) under SiO₂", "stack": "SiO₂ on strained Si₀.₇₅Ge₀.₂₅(001)", "series": ["interstitial Si in a stack of SiO₂ on strained Si₀.₇₅Ge₀.₂₅(001), by its depth at interface 2, strained Si₀.₇₅Ge₀.₂₅(001) under SiO₂"], "model": "The clean cell has 208 atoms and is 10.9 × 10.9 Å in the plane. It repeats 18 Å of Si₀.₇₅Ge₀.₂₅ and 12 Å of amorphous SiO₂, with no vacuum. In the plane the Si₀.₇₅Ge₀.₂₅ has r²SCAN's lattice constant of Si (a = 5.444 Å). The alloy is ordered, but its atoms that bond to the film's anions are all Si, and so are those that bear H. Its band edges are those of a 16-atom cell of another order, which in r²SCAN lay within 0.06 eV (about 10% of the gap) of the mean of six random 64-atom ones. The film is one small, fully bonded network of about 2.2 g/cm³, which stands in for the glass. The channel's atoms with one, two and three bonds to O number 2, 5 and 2 at interface 1, and 2, 5 and 0 at interface 2. The cell has the bonds of a model of SiO₂ on Si(001). That is one of 48 networks that were annealed by switching bonds under a model of springs, with six H atoms on chosen sorts of site. The learned potential PET-MAD relaxed the lowest, and r²SCAN chose among eight for a low energy, a clean gap, a small field in the channel and a usual density. The cell was aged until 47 anneals and pushes with PET-MAD proposed nothing that r²SCAN put 0.01 eV lower. r²SCAN then relaxed its atoms and its period. A real interface has many local structures, and this is only one. The disorder of so small a cell leaves a built-in field of about 0.5 V/nm in the film, in HSE06, which shifts its levels with depth. The alloy's order has two planes of pure Si and two of half Ge in turn, which a trend with depth will follow. The three planes beside interface 2 have no Ge.", "method": "Plane-wave PAW DFT in our DFT code, with waves that fade out about a cutoff of 510 eV and end at 561, the one k-point (¼, ¼, ¼) and 0.01 eV of Gaussian smearing. The meta-GGA r²SCAN and the screened hybrid HSE06 each relaxed all the atoms, at a fixed lattice. The learned potential PET-MAD, which knows no charge, relaxed 78 starts near this site and proposed 32 forms. Rough neutral single points, and then the relaxed states' orbitals, suggested which charges could be stable with the Fermi level between about -1.6 and 2.5 eV on HSE06's scale below. No charge past ±4 was tried, nor past ±2 in a cell that differs from the clean one only by an O atom or an added H. r²SCAN relaxed the likeliest forms, and some that were built by rule, with the charge +2, +1, 0, −1 or −2. In each charge that it held, it also relaxed any new form among the lowest two that another learned potential found from those forms and 32 or more distortions. That search had two rounds, whose starts and forms are counted together, repeats included. The second had more and other distortions, and handed up to twice as many forms to r²SCAN. HSE06 relaxed the lowest of them and further starts, with the charge +2, +1, 0, −1 or −2. Each charge's lowest state was then solved again, in every functional, with a free spin and a search for lower electronic states. A charge counts only if it stays at the defect. Its periodic images are removed by this study's own solution of Komsa and Pasquarello's model, with a Gaussian charge and a fitted dipole between layers of calculated permittivity, lined up at the far atoms. As a check, HSE06 relaxed each state again in a cell of twice the area, without that search. A layer's band edges are calculated apart, in the same functional on a k-mesh, and lined up by the potential at its inner atoms. They are the bulk material's, and lack a thin layer's confinement, though a monolayer's are those of the lone sheet. A crystal's have r²SCAN's shift from spin–orbit coupling, which nothing else has, and a glass's lie in the tails of its bands. No energy has vibrations or temperature.", "known_errors": "Against 10 measured levels of dangling bonds at Si and SiC under SiO₂, HSE06 was 0.58 eV off on average (28% of the gap). That failed our check, as it did no better between like cases than predicting no change. On Si its +1/0 levels were on average 0.31 eV too low (28%), and its 0/−1 levels 0.13 eV too high (12%). On SiC those of a C adatom over a second-layer C, which may not be the measured centre, were 2.01 eV too high (62%). Against 46 measured levels of main-group defects in bulk crystals, placed in the middle of such stacks' channels, HSE06 gave a value for 43, and was 0.13 eV off on average (7% of the gap). That missed our marks, but beat predicting no change between like cases. Against 24 measured levels of transition metals placed likewise, HSE06 was 0.18 eV off on average (13% of the gap). That passed our check. Against 9 measured levels in insulators, which are less surely assigned, HSE06 gave a value for 7, and was 0.54 eV off on average (8% of the insulator's calculated gap), mostly too low. That missed our marks, but beat predicting no change between like cases. Against 36 measured valence offsets at insulators, HSE06 was 0.73 eV off on average (36% of their size), mostly too low. That missed our marks, but beat predicting no change between like cases. HSE06's isotropic hyperfine couplings were a median of 22% from 9 measured ones. That missed our marks, but beat predicting no change between like cases. A 4×4 k-mesh moved r²SCAN's formation energies of seven defects by up to 0.03 eV (about 1%) in a stack on Si that is 12 Å wide, and a Si vacancy's by 0.18 eV (about 5%) in one of 11 Å. The search for forms had one round unless the method says two, and it can miss a lower one, above all in a glass. After one round, a harder search put some charge over 0.1 eV lower in r²SCAN in 18 of 70 random defects, by 0.55 eV on average (19% of those formation energies) and up to 1.3. After two, a third round did so in 8 of 50 others, by 0.47 eV on average (23% of those formation energies) and up to 1.0. A state with fewer than two unpaired electrons had our DFT code's light search for lower electronic states, and its standard one lowered none of 180 such states. In 139 defects, VASP's r²SCAN levels on the same structures differed by 0.02 eV on average (0.8% of the first layer's HSE06 gap).", "notes": ["A cell of twice the area moves HSE06's energy of charge −2 by +0.21 eV, so the values aren't converged to better than that.", "The defect may have further levels in its own layer's wider gap, since a charge whose orbital lies in the bands of Si₀.₇₅Ge₀.₂₅ can't be kept on it here.", "In charge +2 it lies 2.1 Å into the Si₀.₇₅Ge₀.₂₅ from interface 2, strained Si₀.₇₅Ge₀.₂₅(001) under SiO₂.", "In charge +1 it lies 1.9 Å into the Si₀.₇₅Ge₀.₂₅ from interface 2, strained Si₀.₇₅Ge₀.₂₅(001) under SiO₂.", "At a level outside the gap of Si₀.₇₅Ge₀.₂₅, one of the two charges would in time give its carrier to those bands. It stays at the defect here, since this thin cell's gap is wider or its own atoms hold it."], "conventions": "Edges, levels and orbitals count from each functional's own valence edge of Si₀.₇₅Ge₀.₂₅, where that layer comes nearest to the defect. A formation energy has the Fermi level there, and exchanges atoms with Si. A solid element has its r²SCAN structure, a dense k-mesh, and no spin unless it's Cr, Mn, Fe, Co or Ni. Atoms keep their numbers in the clean stack. The near atoms' places count from the defect's centre, with z across the layers. Each is at its periodic image nearest that, so a bond may cross the cell's edge. An IAO charge is an atom's charge in our DFT code's intrinsic atomic orbitals. A distortion includes any shift of whole layers against each other, which so small a cell can exaggerate.", "band_edges_eV": {"HSE06": {"Si₀.₇₅Ge₀.₂₅": {"valence": 0.0, "conduction": 0.91}, "amorphous SiO₂": {"valence": -4.38, "conduction": 3.09}}, "HISS": {"Si₀.₇₅Ge₀.₂₅": {"valence": 0.0, "conduction": 1.17}, "amorphous SiO₂": {"valence": -4.9, "conduction": 3.64}}, "TASK": {"Si₀.₇₅Ge₀.₂₅": {"valence": 0.0, "conduction": 0.84}, "amorphous SiO₂": {"valence": -4.12, "conduction": 4.37}}, "r²SCAN": {"Si₀.₇₅Ge₀.₂₅": {"valence": 0.0, "conduction": 0.57}, "amorphous SiO₂": {"valence": -3.76, "conduction": 2.6}}, "G₀W₀ from HSE06, in the bulk crystal, on HSE06's scale, with no like correction to the defect's levels": {"known_error": "G₀W₀'s edges aren't shown to be better than the hybrids'. It has no vertex terms or vibrations, its gap of Si is 1.41 eV, or 26% over the 1.12 measured at room temperature, and a start from r²SCAN made seven crystals' gaps 6 to 15% narrower.", "Si₀.₇₅Ge₀.₂₅": {"valence": -0.55, "conduction": 0.63}}}, "lowest held charges as the Fermi level rises through the gap of Si₀.₇₅Ge₀.₂₅": {"HSE06": ["0"], "HISS": ["0"], "TASK": ["0"], "r²SCAN": ["0"]}, "charge_transition_levels": [{"charges": "+2/+1", "eV": {"HSE06": 0.11, "HISS": 0.22, "TASK": -0.09, "r²SCAN": -0.09}, "against Si₀.₇₅Ge₀.₂₅": {"in the gap": ["HSE06", "HISS"], "under the valence edge": ["TASK", "r²SCAN"]}, "in_HSE06": {"both_charges_can_be_the_lowest": false, "mass_weighted_distortion_angstrom_root_u": 2.3, "note": "The two charges differ in their bonds, so the distortion and any relaxation energy include that rebonding, which may have a barrier.", "from the edges of Si₀.₇₅Ge₀.₂₅, eV": {"over_valence": 0.11, "under_conduction": 0.8}, "from the edges of amorphous SiO₂, eV": {"over_valence": 4.49, "under_conduction": 2.98}, "at the fixed atoms of charge +2": {"vertical_level_eV": 0.31, "relaxation_energy_eV": 0.2}, "at the fixed atoms of charge +1": {"vertical_level_eV": -0.13, "relaxation_energy_eV": 0.24}, "eV in a cell of twice the area": 0.17}}, {"charges": "+2/0", "eV": {"HSE06": -0.13, "HISS": -0.13, "TASK": -0.31, "r²SCAN": -0.34}, "against Si₀.₇₅Ge₀.₂₅": {"under the valence edge": ["HSE06", "HISS", "TASK", "r²SCAN"]}, "in_HSE06": {"both_charges_can_be_the_lowest": true, "mass_weighted_distortion_angstrom_root_u": 23.3, "note": "The two charges differ in their bonds, so the distortion and any relaxation energy include that rebonding, which may have a barrier.", "from the edges of Si₀.₇₅Ge₀.₂₅, eV": {"over_valence": -0.13, "under_conduction": 1.04}, "from the edges of amorphous SiO₂, eV": {"over_valence": 4.25, "under_conduction": 3.22}, "eV in a cell of twice the area": -0.16}}, {"charges": "+1/0", "eV": {"HSE06": -0.37, "HISS": -0.49, "TASK": -0.54, "r²SCAN": -0.59}, "against Si₀.₇₅Ge₀.₂₅": {"under the valence edge": ["HSE06", "HISS", "TASK", "r²SCAN"]}, "in_HSE06": {"both_charges_can_be_the_lowest": false, "mass_weighted_distortion_angstrom_root_u": 22.1, "note": "The two charges differ in their bonds, so the distortion and any relaxation energy include that rebonding, which may have a barrier.", "from the edges of Si₀.₇₅Ge₀.₂₅, eV": {"over_valence": -0.37, "under_conduction": 1.28}, "from the edges of amorphous SiO₂, eV": {"over_valence": 4.01, "under_conduction": 3.46}, "at the fixed atoms of charge +1": {"vertical_level_eV": 0.65, "relaxation_energy_eV": 1.02}, "eV in a cell of twice the area": -0.49}}, {"charges": "0/−1", "eV": {"HSE06": 1.31, "HISS": 1.64, "TASK": 0.94, "r²SCAN": 0.99}, "against Si₀.₇₅Ge₀.₂₅": {"over the conduction edge": ["HSE06", "HISS", "TASK", "r²SCAN"]}, "in_HSE06": {"both_charges_can_be_the_lowest": false, "mass_weighted_distortion_angstrom_root_u": 28.6, "note": "The two charges differ in their bonds, so the distortion and any relaxation energy include that rebonding, which may have a barrier.", "from the edges of Si₀.₇₅Ge₀.₂₅, eV": {"over_valence": 1.31, "under_conduction": -0.4}, "from the edges of amorphous SiO₂, eV": {"over_valence": 5.69, "under_conduction": 1.78}, "at the fixed atoms of charge −1": {"vertical_level_eV": 0.56, "relaxation_energy_eV": 0.75}, "eV in a cell of twice the area": 1.51}}, {"charges": "0/−2", "eV": {"HSE06": 1.27, "HISS": 1.64, "TASK": 1.01, "r²SCAN": 0.93}, "against Si₀.₇₅Ge₀.₂₅": {"over the conduction edge": ["HSE06", "HISS", "TASK", "r²SCAN"]}, "in_HSE06": {"both_charges_can_be_the_lowest": true, "mass_weighted_distortion_angstrom_root_u": 26.7, "note": "The two charges differ in their bonds, so the distortion and any relaxation energy include that rebonding, which may have a barrier.", "from the edges of Si₀.₇₅Ge₀.₂₅, eV": {"over_valence": 1.27, "under_conduction": -0.35}, "from the edges of amorphous SiO₂, eV": {"over_valence": 5.65, "under_conduction": 1.82}, "eV in a cell of twice the area": 1.41}}, {"charges": "−1/−2", "eV": {"HSE06": 1.22, "HISS": 1.64, "TASK": 1.08, "r²SCAN": 0.88}, "against Si₀.₇₅Ge₀.₂₅": {"over the conduction edge": ["HSE06", "HISS", "TASK", "r²SCAN"]}, "in_HSE06": {"both_charges_can_be_the_lowest": false, "mass_weighted_distortion_angstrom_root_u": 10.0, "note": "The two charges differ in their bonds, so the distortion and any relaxation energy include that rebonding, which may have a barrier.", "from the edges of Si₀.₇₅Ge₀.₂₅, eV": {"over_valence": 1.22, "under_conduction": -0.31}, "from the edges of amorphous SiO₂, eV": {"over_valence": 5.6, "under_conduction": 1.87}, "at the fixed atoms of charge −2": {"relaxation_energy_eV": 0.22}, "eV in a cell of twice the area": 1.32}}], "U = E(q+1) + E(q−1) − 2E(q), in eV, by q": {"+1": {"HSE06": -0.48, "HISS": -0.71, "TASK": -0.45, "r²SCAN": -0.5}, "0": {"HSE06": 1.68, "HISS": 2.13, "TASK": 1.47, "r²SCAN": 1.58}, "−1": {"HSE06": -0.09, "HISS": 0.0, "TASK": 0.15, "r²SCAN": -0.11}}, "charge_states": [{"charge": "+2", "formation_energy_eV": {"HSE06": 3.43, "HISS": 3.59, "r²SCAN": 3.73}, "in_HSE06": {"net_spin_moment_mu_B": 0, "atoms": [{"atom": "Si209", "bonds_angstrom": {"Si24": 2.357, "Si17": 2.525, "Si16": 2.629, "Ge27": 2.667}, "bond_angles_degrees": [57.7, 58.6, 59.1, 96.7, 116.9, 130.3], "iao_charge": 0.26}], "new_bonds_angstrom": {"Si16–Si209": 2.63, "Si17–Si209": 2.52, "Si24–Si209": 2.36, "Ge27–Si209": 2.67}, "largest_move_of_a_host_atom_angstrom": {"within 5 Å": 0.24, "beyond": 0.08}, "localised_orbitals": [{"eV": 0.23, "spin": "both", "filling": 0.0, "share_on_the_near_atoms": 0.55, "largest_shares": {"Si209": 0.15, "Si24": 0.09, "Si17": 0.07, "Ge27": 0.04}}, {"eV": 0.39, "spin": "both", "filling": 0.0, "share_on_the_near_atoms": 0.63, "largest_shares": {"Si209": 0.19, "Si24": 0.09, "Si6": 0.05, "Si17": 0.04}}], "included_correction_for_periodic_images_eV": 0.12, "near_atoms_angstrom": {"Si8": [-0.09, 1.4, 0.76], "Si7": [-1.77, -0.32, 0.79], "O185": [0.16, 1.85, -0.8], "H110": [-2.0, -0.62, -0.63], "Si11": [1.75, 0.51, 2.01], "O160": [2.5, -1.18, -0.68], "O146": [0.42, -1.84, -2.32], "Si16": [-0.95, -2.18, 2.02], "Si139": [1.69, -2.36, -1.47], "Si3": [3.36, -0.63, 0.6], "Si209": [1.67, -2.13, 2.2], "O156": [1.08, -3.43, -0.41], "Si24": [0.32, -0.76, 3.56], "Si14": [-0.92, 3.14, 2.13], "O186": [-2.14, -2.5, -2.15], "Si6": [0.19, -3.97, 0.83], "Si116": [-0.79, -2.68, -3.02], "Ge27": [1.8, -2.28, 4.86], "Si17": [3.26, -3.7, 3.38]}}, "change of HSE06's formation energy in a cell of twice the area, eV": -0.02, "higher_forms_without_the_electronic_search": {"HSE06": [{"eV_higher": 0.2, "net_spin_moment_mu_B": 0, "new_bonds_angstrom": {"Si7–Si209": 2.43, "Si8–Si209": 2.46, "Si11–Si209": 2.36, "Si16–Si209": 2.37, "Si24–Si209": 2.58}}], "r²SCAN": [{"eV_higher": 0.11, "net_spin_moment_mu_B": 0, "new_bonds_angstrom": {"Si7–Si209": 2.43, "Si8–Si209": 2.45, "Si11–Si209": 2.36, "Si16–Si209": 2.36, "Si24–Si209": 2.57}}, {"eV_higher": 0.62, "net_spin_moment_mu_B": 0, "new_bonds_angstrom": {"Si9–Si209": 2.43, "H111–Si209": 1.76, "O156–Si209": 1.86}}]}}, {"charge": "+1", "formation_energy_eV": {"HSE06": 3.54, "HISS": 3.81, "r²SCAN": 3.64}, "in_HSE06": {"net_spin_moment_mu_B": 1, "atoms": [{"atom": "Si209", "bonds_angstrom": {"Si24": 2.338, "Si11": 2.488, "Si16": 2.488}, "bond_angles_degrees": [62.1, 63.0, 99.5], "iao_charge": 0.05}], "new_bonds_angstrom": {"Si11–Si209": 2.49, "Si16–Si209": 2.49, "Si24–Si209": 2.34}, "largest_move_of_a_host_atom_angstrom": {"within 5 Å": 0.24, "beyond": 0.07}, "hirshfeld_spins": {"Si209": 0.29, "Si24": 0.06, "Ge27": 0.05, "Si11": 0.04}, "hyperfine_couplings_MHz": [{"atom": "Si209", "isotope": "Si-29", "isotropic": -35.2, "principal_values": [-137.7, 15.0, 17.2]}, {"atom": "Si17", "isotope": "Si-29", "isotropic": -62.9, "principal_values": [-67.5, -62.5, -58.8]}, {"atom": "Ge27", "isotope": "Ge-73", "isotropic": -19.1, "principal_values": [-21.0, -19.0, -17.4]}, {"atom": "Si24", "isotope": "Si-29", "isotropic": -0.5, "principal_values": [-13.2, 5.7, 6.1]}], "localised_orbitals": [{"eV": -0.14, "spin": "up", "filling": 1.0, "share_on_the_near_atoms": 0.61, "largest_shares": {"Si209": 0.26, "Si24": 0.06, "Ge27": 0.06, "Si17": 0.04}}, {"eV": 0.62, "spin": "down", "filling": 0.0, "share_on_the_near_atoms": 0.56, "largest_shares": {"Si209": 0.2, "Si24": 0.06, "Si17": 0.04, "Si11": 0.04}}], "included_correction_for_periodic_images_eV": 0.03, "near_atoms_angstrom": {"Si8": [-0.1, 1.41, 0.79], "Si7": [-1.77, -0.31, 0.83], "O185": [0.15, 1.86, -0.78], "H110": [-2.0, -0.62, -0.6], "Si11": [1.75, 0.51, 1.99], "O160": [2.54, -1.17, -0.76], "O146": [0.42, -1.83, -2.33], "Si16": [-0.93, -2.18, 2.01], "Si209": [1.55, -1.97, 1.96], "Si139": [1.69, -2.35, -1.49], "Si3": [3.36, -0.62, 0.57], "O156": [1.08, -3.46, -0.47], "Si24": [0.38, -0.83, 3.64], "Si14": [-0.93, 3.16, 2.14], "O186": [-2.15, -2.5, -2.15], "Si6": [0.2, -3.98, 0.8], "Si116": [-0.8, -2.68, -3.02]}}, "change of HSE06's formation energy in a cell of twice the area, eV": 0.04, "higher_forms_without_the_electronic_search": {"HSE06": [{"eV_higher": 0.05, "net_spin_moment_mu_B": 1, "new_bonds_angstrom": {"Si7–Si209": 2.34, "Si8–Si209": 2.33, "Si11–Si209": 2.53, "Si16–Si209": 2.53, "Si24–Si209": 2.63}, "broken_bonds_angstrom": {"Si7–Si8": 3.55}}], "r²SCAN": [{"eV_higher": 0.09, "net_spin_moment_mu_B": 1, "new_bonds_angstrom": {"Si6–Si209": 2.56, "Si16–Si209": 2.5, "Si17–Si209": 2.49, "Si24–Si209": 2.39, "Ge27–Si209": 2.55}}, {"eV_higher": 0.2, "net_spin_moment_mu_B": 1, "new_bonds_angstrom": {"Si2–Si209": 2.38, "Si3–Si209": 2.41, "Si12–Si209": 2.26, "Si17–Si209": 2.56}, "broken_bonds_angstrom": {"Si2–Si12": 2.69, "Si3–Si12": 3.67}}]}}, {"charge": "0", "formation_energy_eV": {"HSE06": 3.17, "HISS": 3.32, "r²SCAN": 3.05}, "in_HSE06": {"net_spin_moment_mu_B": 0, "atoms": [{"atom": "Si209", "bonds_angstrom": {"Si8": 2.183, "Si7": 2.314, "Si11": 2.606}, "bond_angles_degrees": [63.6, 101.2, 106.1], "iao_charge": -0.08}, {"atom": "Si7", "bonds_angstrom": {"H110": 1.479, "Si209": 2.314, "Si16": 2.318, "Si15": 2.319}, "bond_angles_degrees": [86.9, 92.9, 106.2, 113.8, 121.1, 135.6], "iao_charge": 0.1, "iao_charge_in_the_clean_stack": 0.1}, {"atom": "Si8", "bonds_angstrom": {"O185": 1.624, "Si209": 2.183, "Si14": 2.301, "Si11": 2.549}, "bond_angles_degrees": [66.3, 105.9, 110.1, 112.3, 114.6, 131.9], "iao_charge": 0.63, "iao_charge_in_the_clean_stack": 0.59}], "new_bonds_angstrom": {"Si7–Si209": 2.31, "Si8–Si209": 2.18, "Si11–Si209": 2.61}, "broken_bonds_angstrom": {"Si7–Si8": 3.48}, "largest_move_of_a_host_atom_angstrom": {"within 5 Å": 1.69, "beyond": 1.64}, "included_correction_for_periodic_images_eV": 0.0, "near_atoms_angstrom": {"Si209": [0.0, 0.0, 0.0], "Si8": [0.23, 2.04, 0.76], "Si7": [-2.02, -0.61, 0.95], "Si11": [1.66, 0.32, 1.98], "H110": [-2.52, -0.81, -0.43], "O160": [2.71, -1.28, -0.74], "O146": [0.6, -1.88, -2.42], "O185": [1.26, 2.96, -0.09], "Si139": [1.76, -2.4, -1.41], "Si16": [-1.06, -2.35, 2.14], "Si3": [3.35, -0.68, 0.65], "O156": [1.03, -3.32, -0.31], "Si24": [0.36, -1.0, 3.44], "O186": [-2.04, -2.46, -2.13], "Si6": [0.13, -3.93, 0.9], "Si116": [-0.71, -2.64, -3.04], "Si14": [-1.01, 3.26, 2.27], "Si15": [-3.71, 0.49, 2.09]}}, "change of HSE06's formation energy in a cell of twice the area, eV": -0.08, "higher_forms_without_the_electronic_search": {"r²SCAN": [{"eV_higher": 0.06, "net_spin_moment_mu_B": 0, "new_bonds_angstrom": {"Si7–Si209": 2.16, "Si8–Si209": 2.49, "Si16–Si209": 2.32}, "broken_bonds_angstrom": {"Si7–Si16": 3.44}}, {"eV_higher": 0.33, "net_spin_moment_mu_B": 0, "new_bonds_angstrom": {"Si3–Si209": 2.19, "Si11–Si209": 2.43, "Si12–Si209": 2.3}, "broken_bonds_angstrom": {"Si3–Si11": 2.73, "Si3–Si12": 3.39}}, {"eV_higher": 0.4, "net_spin_moment_mu_B": 0, "new_bonds_angstrom": {"Si2–Si209": 2.32, "Si12–Si209": 2.26, "Si17–Si209": 2.55}, "broken_bonds_angstrom": {"Si2–Si12": 3.13}}, {"eV_higher": 0.56, "net_spin_moment_mu_B": 0, "new_bonds_angstrom": {"Si9–Si209": 2.49, "Si12–Si209": 2.51, "Si17–Si209": 2.39, "Ge27–Si209": 2.38}, "broken_bonds_angstrom": {"Si17–Ge27": 3.8}}, {"eV_higher": 0.6, "net_spin_moment_mu_B": 0, "new_bonds_angstrom": {"Si2–Si209": 2.36, "Si3–Si209": 2.32, "Si12–Si209": 2.22}, "broken_bonds_angstrom": {"Si2–Si12": 2.9, "Si3–Si12": 3.21}}, {"eV_higher": 0.64, "net_spin_moment_mu_B": 0, "new_bonds_angstrom": {"Si3–Si19": 2.59, "Si3–Si20": 2.54, "Si3–Si209": 2.41, "Si11–Si209": 2.39, "Si12–Si209": 2.42, "O160–Si209": 1.67}, "broken_bonds_angstrom": {"Si3–O160": 3.26}}, {"eV_higher": 0.8, "net_spin_moment_mu_B": 0, "new_bonds_angstrom": {"Si3–Si209": 2.34, "Si12–Si209": 2.23}, "broken_bonds_angstrom": {"Si3–Si12": 3.43}}, {"eV_higher": 0.88, "net_spin_moment_mu_B": 0, "new_bonds_angstrom": {"Si3–Si209": 2.63, "Si11–Si209": 2.39, "Si16–Si209": 2.38, "Si24–Si209": 2.29}}]}}, {"charge": "−1", "formation_energy_eV": {"HSE06": 4.48, "HISS": 4.97, "r²SCAN": 4.04}, "in_HSE06": {"net_spin_moment_mu_B": 1, "atoms": [{"atom": "Si209", "bonds_angstrom": {"Si2": 2.242, "Si12": 2.27}, "bond_angles_degrees": [94.5], "iao_charge": -0.3}, {"atom": "Si2", "bonds_angstrom": {"O187": 1.665, "O175": 1.671, "Si209": 2.242, "Si13": 2.3}, "bond_angles_degrees": [97.1, 101.6, 105.5, 113.8, 116.0, 118.8], "iao_charge": 0.97, "iao_charge_in_the_clean_stack": 1.05}, {"atom": "Si12", "bonds_angstrom": {"Si209": 2.27, "Si20": 2.319, "Si3": 2.34, "Si17": 2.354}, "bond_angles_degrees": [76.6, 90.4, 110.2, 113.5, 123.5, 141.7], "iao_charge": -0.19, "iao_charge_in_the_clean_stack": -0.17}], "new_bonds_angstrom": {"Si2–Si209": 2.24, "Si12–Si209": 2.27}, "broken_bonds_angstrom": {"Si2–Si12": 3.31}, "largest_move_of_a_host_atom_angstrom": {"within 5 Å": 0.87, "beyond": 0.53}, "hirshfeld_spins": {"Si209": 0.36, "Si2": 0.08, "Si17": 0.06}, "hyperfine_couplings_MHz": [{"atom": "Si209", "isotope": "Si-29", "isotropic": -7.3, "principal_values": [-106.8, 40.2, 44.6]}, {"atom": "Si17", "isotope": "Si-29", "isotropic": -82.3, "principal_values": [-87.2, -84.2, -75.5]}, {"atom": "Ge27", "isotope": "Ge-73", "isotropic": -48.9, "principal_values": [-53.8, -46.7, -46.2]}, {"atom": "Si9", "isotope": "Si-29", "isotropic": -32.3, "principal_values": [-33.6, -33.0, -30.4]}], "localised_orbitals": [{"eV": -0.03, "spin": "up", "filling": 1.0, "share_on_the_near_atoms": 0.64, "largest_shares": {"Si209": 0.22, "Si12": 0.1, "Si2": 0.09, "Si3": 0.05}}, {"eV": 0.62, "spin": "up", "filling": 1.0, "share_on_the_near_atoms": 0.66, "largest_shares": {"Si209": 0.31, "Si17": 0.07, "Ge27": 0.06, "Si2": 0.06}}], "included_correction_for_periodic_images_eV": 0.05, "near_atoms_angstrom": {"Si8": [-0.18, 1.44, 0.81], "O185": [0.11, 1.85, -0.78], "Si7": [-1.84, -0.32, 0.84], "H110": [-2.15, -0.59, -0.58], "Si11": [1.63, 0.61, 2.02], "O160": [2.48, -1.11, -0.65], "O146": [0.58, -1.84, -2.46], "Si16": [-0.95, -2.15, 2.05], "Si139": [1.74, -2.33, -1.41], "Si3": [3.2, -0.44, 0.69], "O156": [0.89, -3.3, -0.45], "Si24": [0.41, -0.84, 3.45], "O186": [-2.04, -2.5, -2.2], "Si14": [-0.97, 3.19, 2.15], "Si6": [0.15, -3.88, 0.87], "Si116": [-0.68, -2.7, -3.03], "O175": [-3.94, -2.77, -0.37], "Si12": [4.22, -1.91, 2.2], "Si209": [3.93, -3.63, 0.74], "Si17": [3.04, -3.51, 3.47], "Si20": [-5.02, -0.81, 3.4], "Si2": [-4.76, -3.98, 0.44], "Si13": [-3.55, -4.96, 2.12], "O187": [-4.77, -5.28, -0.6]}}, "change of HSE06's formation energy in a cell of twice the area, eV": 0.11, "higher_forms_without_the_electronic_search": {"HSE06": [{"eV_higher": 0.06, "net_spin_moment_mu_B": 1, "new_bonds_angstrom": {"Si2–Si209": 2.31, "Si3–Si209": 2.31, "Si12–Si209": 2.25}, "broken_bonds_angstrom": {"Si2–Si12": 3.22, "Si3–Si12": 3.01}}], "r²SCAN": [{"eV_higher": 0.03, "net_spin_moment_mu_B": 1, "new_bonds_angstrom": {"Si2–Si209": 2.3, "Si3–Si209": 2.31, "Si12–Si209": 2.25}, "broken_bonds_angstrom": {"Si2–Si12": 3.17, "Si3–Si12": 3.03}}, {"eV_higher": 0.22, "net_spin_moment_mu_B": 1, "new_bonds_angstrom": {"Si2–Si209": 2.62, "Si3–Si209": 2.26, "Si12–Si209": 2.25}, "broken_bonds_angstrom": {"Si3–Si12": 3.38}}]}}, {"charge": "−2", "formation_energy_eV": {"HSE06": 5.71, "HISS": 6.61, "r²SCAN": 4.92}, "in_HSE06": {"net_spin_moment_mu_B": 0, "atoms": [{"atom": "Si209", "bonds_angstrom": {"Si12": 2.294, "Si3": 2.306, "Si2": 2.308}, "bond_angles_degrees": [77.9, 101.0, 123.5], "iao_charge": -0.5}, {"atom": "Si2", "bonds_angstrom": {"O175": 1.668, "O187": 1.678, "Si209": 2.308, "Si13": 2.38}, "bond_angles_degrees": [90.1, 104.2, 106.0, 109.5, 113.1, 128.3], "iao_charge": 0.98, "iao_charge_in_the_clean_stack": 1.05}, {"atom": "Si12", "bonds_angstrom": {"Si17": 2.284, "Si209": 2.294, "Si20": 2.297}, "bond_angles_degrees": [90.6, 120.3, 122.2], "iao_charge": -0.23, "iao_charge_in_the_clean_stack": -0.17}, {"atom": "Si3", "bonds_angstrom": {"O205": 1.672, "O160": 1.699, "Si209": 2.306, "Si11": 2.428}, "bond_angles_degrees": [101.3, 102.4, 103.1, 109.9, 114.3, 124.2], "iao_charge": 1.01, "iao_charge_in_the_clean_stack": 1.08}], "new_bonds_angstrom": {"Si2–Si209": 2.31, "Si3–Si209": 2.31, "Si12–Si209": 2.29}, "broken_bonds_angstrom": {"Si2–Si12": 3.55, "Si3–Si12": 2.89}, "largest_move_of_a_host_atom_angstrom": {"within 5 Å": 1.07, "beyond": 0.31}, "localised_orbitals": [{"eV": 0.68, "spin": "both", "filling": 1.0, "share_on_the_near_atoms": 0.74, "largest_shares": {"Si209": 0.35, "Si3": 0.08, "Si17": 0.07}}, {"eV": 1.03, "spin": "both", "filling": 1.0, "share_on_the_near_atoms": 0.47, "largest_shares": {"Si12": 0.28, "Si8": 0.06, "Si11": 0.05, "Si20": 0.05}}], "included_correction_for_periodic_images_eV": 0.03, "near_atoms_angstrom": {"Si8": [0.0, 1.41, 0.87], "Si7": [-1.75, -0.29, 0.87], "O185": [0.19, 1.91, -0.73], "H110": [-1.99, -0.59, -0.56], "O160": [2.27, -0.78, -1.1], "Si11": [1.92, 0.32, 1.95], "Si139": [1.61, -2.18, -1.57], "Si16": [-0.93, -2.14, 2.11], "O156": [0.8, -3.07, -0.49], "O146": [0.45, -1.83, -2.68], "Si3": [3.34, -0.58, 0.19], "Si24": [0.53, -0.9, 3.45], "Si6": [0.2, -3.77, 0.85], "Si14": [-0.93, 3.2, 2.15], "O186": [-2.13, -2.46, -2.32], "Si116": [-0.8, -2.71, -3.18], "O205": [4.46, 0.65, -0.02], "O175": [-3.83, -2.61, -0.36], "Si209": [3.89, -2.76, 0.67], "Si12": [3.99, -1.79, 2.74], "Si17": [3.1, -3.66, 3.7], "Si2": [-4.86, -3.61, 0.48], "Si20": [-4.95, -0.84, 3.49], "Si13": [-3.62, -4.85, 2.09], "O187": [-4.98, -4.98, -0.48]}}, "change of HSE06's formation energy in a cell of twice the area, eV": 0.21}], "to_add_to_HSE06's_formation_energies_eV": {"with Si from amorphous SiO₂ that is in equilibrium with the element O": 8.58}, "agreement_of_the_functionals": {"formation_energies_of_one_sign": "5 of 5"}, "run_times": ["r²SCAN relaxation in our DFT code (208 atoms): 37 s on 16 vCPUs (AMD EPYC).", "search of the defect's forms with the learned potential PET-MAD, 2 runs (209 atoms): 256 to 347 s each on 16 vCPUs (AMD EPYC).", "r²SCAN single point with a search for lower states in our DFT code (208 atoms): 97 s on 16 vCPUs (AMD EPYC).", "r²SCAN rough single points on the proposed forms in our DFT code, 5 runs (209 atoms): 91 to 103 s each on 16 vCPUs (AMD EPYC 9755, Intel Xeon 6975P-C).", "r²SCAN relaxation in our DFT code, 38 runs (208 to 209 atoms): 11 to 20 s each on one H100.", "relaxations with a learned potential, and not DFT, 10 runs (209 atoms): 5 to 17 s each on one shared H100.", "r²SCAN single point with a search for lower states in our DFT code, 7 runs (209 atoms): 10 to 25 s each on one H100.", "HSE06 relaxation in our DFT code (208 atoms): 221 s on 16 vCPUs (AMD EPYC).", "HSE06 single point with a search for lower states in our DFT code, 11 runs (208 to 209 atoms): 29 to 35 s each on one H100.", "HSE06 relaxation in our DFT code, 13 runs (209 to 417 atoms): 14 to 67 s each on one H100.", "HISS single point with a search for lower states in our DFT code, 5 runs (209 atoms): 44 to 45 s each on one H100.", "HISS single point with a search for lower states in our DFT code (208 atoms): 58 s on one H200.", "TASK single point with a search for lower states in our DFT code, 5 runs (209 atoms): 11 to 14 s each on one H100.", "TASK single point with a search for lower states in our DFT code (208 atoms): 91 s on 16 vCPUs (AMD EPYC).", "HSE06 relaxation in our DFT code (416 atoms): 40 s on one H200."]}